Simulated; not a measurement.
{"formula": "Cs2Cu2TiSe4", "space_group": "P4_2/mcm", "property": "relaxed structure and formation energy", "method": {"name": "r²SCAN+rVV10", "program": "dft", "known_error": "On compounds with a large volume per atom in our tests, it missed measured formation enthalpies by 0.06 eV per atom and volumes by 1.7% on average. Its competing phases and elements may have used one too. Put on one zero, their energies agreed within 0.13 meV per atom in nine of ten, but about one magnetic run in fifty ended in another state."}, "notes": ["A learned potential took the relaxation's first steps, and DFT finished it. No distortion of lower symmetry was looked for, except any that an order of spins or orbitals brings, so the crystal may be unstable against one.", "The hull is built from a list of measured and predicted phases of these elements, in the same method. Most of those were relaxed by a learned potential and then loosely by DFT, which in a few left the potential's cell as it was.", "In our tests the cohesive energies of 22 transition metals missed by 0.4 eV per atom on average, and a compound carries its elements' errors in proportion.", "The formation energy is relative to bcc Cs, fcc Cu, ω-Ti (lower in r²SCAN+rVV10 than its usual form) and trigonal Se.", "Our list of phases has no other structure of this formula, so none was compared.", "r²SCAN+rVV10 puts Cu's and Ag's filled d levels too high, so such a compound's gap is typically 0.6 to 1.1 eV too narrow, and can close."], "structure": {"cell": {"a": 5.815, "c": 14.292}, "sites": [["Cs", "4i", 0.2592, 0.2592, 0], ["Cu", "4e", 0, 0.5, 0.25], ["Ti", "2b", 0, 0, 0.25], ["Se", "8o", 0.242, 0.242, 0.3439]], "relaxed_in": "r²SCAN+rVV10", "before_relaxation": {"source": "a measured one from the Crystallography Open Database", "space_group": "P4_2/mcm", "cell": {"a": 5.852, "c": 14.234}, "sites": [["Cs", "4i", 0.2603, 0.2603, 0], ["Cu", "4e", 0, 0.5, 0.25], ["Ti", "2b", 0, 0, 0.25], ["Se", "8o", 0.2395, 0.2395, 0.345]]}}, "values": {"formation_energy_eV_per_atom": -1.147, "energy_above_hull_meV_per_atom": 0, "cohesive_energy_eV_per_atom": 3.99, "band_gap_eV": 1.54, "gap_is_direct": false, "least_direct_gap_eV": 1.82, "density_g_per_cm3": 5.2, "volume_Å3_per_atom": 26.85, "magnetic_order": "none", "dimensions_of_bonding": 3, "is_polar": false, "nearest_neighbours_Å": {"Ti–Se": 2.4, "Cu–Se": 2.46, "Cs–Se": 3.66}, "neighbours": {"Cs": "8 Se (4 at 3.66 and 4 at 3.67 Å) [CsSe₈ cube]", "Cu": "4 Se at 2.46 Å and 2 Ti at 2.91 Å [CuSe₄ tetrahedron, angles 105 to 114°]", "Ti": "4 Se at 2.40 Å and 4 Cu at 2.91 Å [TiSe₄ tetrahedron]", "Se": "1 Ti at 2.40 Å, 2 Cu at 2.46 Å and 4 Cs (2 at 3.66 and 2 at 3.67 Å)"}, "shortest_distances_of_other_pairs_Å": {"Cs–Cs": 3.96}, "lowest_mixture_of_other_formulas": [{"formula": "Cs2TiSe3", "space_group": "Cmcm", "share_of_atoms": 0.444, "formation_energy_eV_per_atom": -1.516, "structure_is_by_analogy": true}, {"formula": "CsCu3TiSe4", "space_group": "P2_1/m", "share_of_atoms": 0.333, "formation_energy_eV_per_atom": -0.866, "structure_is_from": "the Materials Project"}, {"formula": "CsCu2Se2", "space_group": "I4/mmm", "share_of_atoms": 0.185, "formation_energy_eV_per_atom": -0.67, "structure_is_by_analogy": true}, {"formula": "Cu", "share_of_atoms": 0.037}], "energy_above_that_mixture_meV_per_atom": -61}, "measured": ["Measured at 153 K: a = 5.852 Å and c = 14.234 Å (Huang and Ibers, Inorganic Chemistry, 2001; COD 4319683). The relaxed volume is 0.9% smaller. In the measured cell, the relaxed fractional coordinates put every atom within 0.03 Å of its measured place.", "Measured: volume 27.08 Å³/atom (153 K, diffraction)."], "notes_on_the_results": {"notes": ["Through its 4 Se, Cu shares edges with 2 Ti, and corners with 4 Cu (Cu–Se–Cu 114°). Through its 4 Se, Ti shares edges with 4 Cu. That count leaves out Cs.", "The relaxed crystal is itself among the listed phases, one from the Materials Project, and the Materials Project or the COD lists a sample in its space group.", "No moments survive from a start with parallel spins.", "The band gap is indirect, from M to Γ. The least direct gap lies at Γ."]}, "run_times": {"relaxation_and_ground_state": ["r²SCAN+rVV10 single point, 2 runs (18 atoms): 28 s (100 k-points) and 31 s (18 k-points, spin-polarised) on 4 vCPUs (AMD EPYC).", "r²SCAN+rVV10 relaxation (18 atoms, 18 k-points, 5 steps): 36 s on 4 vCPUs (AMD EPYC).", "r²SCAN+rVV10 single point with band energies (18 atoms, 18 k-points, bands at 30 k-points): 13 s on 16 vCPUs (AMD EPYC).", "r²SCAN+rVV10 single point with band energies (18 atoms, 18 k-points, bands at 12 k-points): 46 s on 4 vCPUs (AMD EPYC).", "Together these used 13 vCPU-minutes."]}}